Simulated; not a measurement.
{"formula": "CuC2S2O6F6", "space_group": "P-1", "property": "phonon spectrum", "method": {"name": "harmonic phonons by finite displacements in r²SCAN+rVV10", "program": "The DFT code for the forces and phonopy 4.13 for the interpolation, with our own scripts for the force constants and sums", "known_error": "In our tests of r²SCAN on magnetic insulators, mostly with a U, the highest optical frequency at Γ, without any longitudinal shift, was typically 1% from the measured one and at worst 35% (17 crystals), and the entropy, which lacks the spins' part, up to 22% too low (4)."}, "notes": ["The force constants are from frozen waves at 8 distinct wavevectors, on a superlattice that is at least 9 Å across. One 10.5 Å across wasn't run, since it might have passed our limits on one calculation's memory, time or number of runs.", "The LO–TO splitting is from Born charges and ε∞ found by perturbation theory with PBEsol+U, on the crystal as relaxed in PBEsol+U, with a U of 7 eV on Cu, so the longitudinal modes and the highest frequency are less sure than the rest.", "The optical frequencies at Γ are without the shift of the longitudinal modes.", "The sums over the modes are given whether or not the crystal survives to each temperature, and leave out anharmonicity, thermal expansion and the spins' part.", "An instability between the calculated wavevectors could be missed, as could a weak one to a uniform strain.", "The Debye temperature is that of a Debye spectrum with the same mean frequency, and can lie far from the usual one, which rests on the sound waves.", "The dispersion's lines are in the reciprocal axes of the conventional cell, and run from Γ up to the wave that doubles the primitive cell. A point with * is interpolated, which is least sure for the lowest branches, and can make a real mode imaginary. At ζ = 0 the longitudinal modes have their shift for that direction. On a superlattice under 10 Å across, a low mode with * can be off by half or more, as one was in our test of HfVGe. Here the interpolation may well make the lowest modes too soft.", "Wavevectors q are in the reciprocal axes of the conventional cell.", "The remaining notes are on the crystal's structure and ground state.", "r²SCAN binds monovalent Cu in oxides too weakly against divalent Cu and the metal, by about 0.1 eV for each Cu atom in our test against measurement. So it makes Cu₂O unstable against CuO and Cu, though the real one is stable.", "Without a U, the gap in r²SCAN+rVV10 of a compound with moments on an open d shell can be several times too narrow.", "r²SCAN+rVV10 can choose the wrong magnetic order, or give one to a crystal that really has none."], "caution": "Some of these results are doubtful; see the notes after them.", "structure": {"cell": {"a": 4.723, "b": 4.868, "c": 10.525, "alpha": 87.84, "beta": 77.39, "gamma": 61.93}, "sites": [["Cu", "1a", 0, 0, 0], ["C", "2i", 0.4438, 0.7936, 0.336], ["S", "2i", 0.4492, 0.2722, 0.8437], ["O", "2i", 0.1393, 0.2574, 0.8815], ["O", "2i", 0.2747, 0.994, 0.1171], ["O", "2i", 0.4189, 0.5745, 0.869], ["F", "2i", 0.1607, 0.7896, 0.3825], ["F", "2i", 0.3194, 0.4334, 0.6162], ["F", "2i", 0.4133, 0.0675, 0.3706]], "relaxed_in": "r²SCAN+rVV10", "starting_structure": "a measured one from the Crystallography Open Database"}, "values": {"has_imaginary_modes": null, "highest_frequency_cm-1": 1334, "optical_frequencies_at_gamma_cm-1": [50, 54, 58, 60, 69, 77, 100, 111, 141, 150, 175, 205, 215, 217, 234, 262, 266, 271, 332, 339, 354, 371, 381, 397, 516, 520, 521, 527, 576, 580, 583, 596, 607, 637, 765, 766, 1005, 1060, 1117, 1140, 1163, 1169, 1170, 1171, 1192, 1200, 1260, 1266], "highest_longitudinal_frequency_at_gamma_cm-1": 1333, "frequencies_at_zone_boundary_cm-1": {"q = (0, 0, 1/2)": [15, 23, 38, 44, 46, 64, 68, 68, 80, 96, 108, 129, 152, 178, 208, 213, 217, 232, 259, 270, 276, 336, 336, 352, 372, 379, 401, 516, 520, 521, 526, 576, 580, 584, 596, 638, 639, 765, 767, 1059, 1060, 1117, 1142, 1163, 1166, 1170, 1174, 1200, 1201, 1261, 1266], "q = (0, 1/2, 0)": [43, 43, 53, 64, 68, 70, 80, 84, 107, 121, 122, 144, 145, 178, 207, 213, 215, 234, 239, 266, 281, 324, 339, 350, 377, 384, 393, 517, 521, 521, 528, 577, 581, 584, 599, 612, 613, 765, 766, 1002, 1017, 1120, 1150, 1175, 1182, 1187, 1193, 1209, 1224, 1296, 1327], "q = (0, 1/2, 1/2)": [44, 46, 50, 54, 70, 73, 79, 89, 101, 120, 123, 144, 149, 178, 204, 212, 218, 232, 245, 269, 278, 321, 341, 347, 378, 385, 393, 516, 521, 521, 528, 577, 580, 583, 599, 609, 616, 765, 765, 1008, 1012, 1119, 1157, 1166, 1181, 1190, 1193, 1209, 1227, 1292, 1328], "q = (1/2, 0, 1/2)": [44, 49, 62, 65, 71, 81, 89, 91, 106, 123, 129, 153, 181, 181, 193, 203, 218, 226, 251, 275, 285, 323, 336, 348, 370, 371, 392, 514, 519, 524, 530, 572, 578, 593, 600, 609, 615, 764, 765, 997, 1001, 1162, 1171, 1178, 1186, 1192, 1200, 1239, 1240, 1278, 1280], "q = (1/2, 1/2, 0)": [48, 52, 55, 63, 68, 84, 85, 93, 107, 123, 127, 142, 162, 170, 201, 205, 220, 240, 250, 271, 281, 320, 335, 349, 372, 375, 393, 513, 523, 523, 529, 573, 580, 591, 600, 611, 613, 764, 765, 994, 1003, 1154, 1175, 1179, 1190, 1191, 1199, 1216, 1226, 1288, 1305], "q = (1/2, 1/2, 1/2)": [51, 51, 59, 62, 72, 76, 85, 86, 110, 120, 128, 145, 160, 171, 204, 206, 221, 238, 249, 272, 284, 318, 336, 346, 373, 375, 394, 513, 523, 524, 529, 572, 581, 591, 599, 608, 615, 764, 765, 990, 1007, 1157, 1163, 1189, 1191, 1195, 1204, 1206, 1226, 1286, 1306], "q = (1/2, 0, 0)": [52, 53, 54, 61, 74, 78, 78, 96, 108, 121, 131, 154, 181, 182, 191, 203, 221, 225, 254, 277, 284, 322, 334, 346, 369, 373, 393, 513, 519, 524, 530, 573, 578, 594, 601, 605, 618, 764, 765, 989, 1008, 1159, 1170, 1182, 1189, 1195, 1206, 1216, 1250, 1278, 1281]}, "dispersion_cm-1": {"(ζ, 0, 0)": {"ζ = 0": [0, 0, 0, 50, 54, 58, 60, 69, 77, 100, 111, 141, 157, 179, 212, 217, 220, 234, 262, 268, 275, 333, 339, 354, 376, 381, 398, 516, 520, 525, 527, 576, 582, 583, 597, 608, 637, 765, 766, 1005, 1060, 1117, 1145, 1163, 1169, 1171, 1192, 1200, 1254, 1266, 1280], "ζ = 1/4*": [33, 43, 47, 52, 62, 68, 78, 79, 97, 112, 139, 146, 148, 173, 201, 218, 219, 240, 250, 272, 280, 331, 336, 354, 372, 377, 388, 517, 519, 526, 527, 576, 578, 593, 595, 607, 629, 764, 765, 995, 1025, 1142, 1166, 1176, 1182, 1186, 1196, 1204, 1250, 1275, 1280], "ζ = 1/2": [52, 53, 54, 61, 74, 78, 78, 96, 108, 121, 131, 154, 181, 182, 191, 203, 221, 225, 254, 277, 284, 322, 334, 346, 369, 373, 393, 513, 519, 524, 530, 573, 578, 594, 601, 605, 618, 764, 765, 989, 1008, 1159, 1170, 1182, 1189, 1195, 1206, 1216, 1250, 1278, 1281]}, "(0, ζ, 0)": {"ζ = 0": [0, 0, 0, 50, 54, 58, 60, 69, 77, 100, 111, 141, 169, 181, 205, 215, 217, 234, 262, 267, 272, 334, 339, 354, 371, 381, 399, 516, 520, 521, 530, 576, 580, 583, 601, 608, 637, 765, 766, 1005, 1060, 1117, 1141, 1165, 1169, 1171, 1181, 1198, 1200, 1266, 1330], "ζ = 1/4*": [23, 31, 39, 52, 61, 66, 70, 77, 84, 118, 126, 139, 155, 177, 207, 213, 217, 236, 250, 267, 277, 329, 339, 353, 373, 382, 396, 516, 520, 521, 529, 576, 580, 583, 601, 608, 627, 765, 766, 1003, 1033, 1119, 1146, 1170, 1175, 1181, 1194, 1199, 1211, 1283, 1330], "ζ = 1/2": [43, 43, 53, 64, 68, 70, 80, 84, 107, 121, 122, 144, 145, 178, 207, 213, 215, 234, 239, 266, 281, 324, 339, 350, 377, 384, 393, 517, 521, 521, 528, 577, 581, 584, 599, 612, 613, 765, 766, 1002, 1017, 1120, 1150, 1175, 1182, 1187, 1193, 1209, 1224, 1296, 1327]}, "(0, 0, ζ)": {"ζ = 0": [0, 0, 0, 50, 54, 58, 60, 69, 77, 100, 111, 141, 151, 176, 206, 215, 217, 234, 262, 266, 271, 333, 339, 354, 371, 381, 401, 516, 520, 521, 527, 576, 580, 583, 596, 636, 637, 765, 767, 1057, 1060, 1117, 1141, 1164, 1169, 1170, 1171, 1200, 1200, 1261, 1266], "ζ = 1/4*": [10, 15, 30, 43, 50, 62, 64, 69, 78, 98, 109, 135, 152, 177, 207, 215, 216, 233, 260, 268, 274, 334, 338, 353, 372, 380, 401, 516, 520, 521, 526, 576, 580, 583, 596, 637, 638, 765, 767, 1058, 1060, 1117, 1141, 1163, 1167, 1170, 1173, 1200, 1201, 1261, 1266], "ζ = 1/2": [15, 23, 38, 44, 46, 64, 68, 68, 80, 96, 108, 129, 152, 178, 208, 213, 217, 232, 259, 270, 276, 336, 336, 352, 372, 379, 401, 516, 520, 521, 526, 576, 580, 584, 596, 638, 639, 765, 767, 1059, 1060, 1117, 1142, 1163, 1166, 1170, 1174, 1200, 1201, 1261, 1266]}}, "density_of_states": {"bin_width_cm-1": 100, "percent_of_modes": [16, 12, 13, 12, 0, 16, 4, 4, 0, 1, 3, 12, 7, 1]}, "mean_frequency_cm-1": 518, "mean_frequency_by_element_cm-1": {"Cu": 195, "C": 965, "S": 669, "O": 512, "F": 378}, "debye_temperature_of_the_mean_frequency_K": 993, "widest_gap_cm-1": 222, "branch_groups": [{"branches": 21, "range_cm-1": [0, 285], "kinetic_energy_percent": {"F": 43, "O": 33, "Cu": 12}}, {"branches": 3, "range_cm-1": [318, 358], "kinetic_energy_percent": {"O": 47, "F": 42}}, {"branches": 3, "range_cm-1": [369, 402], "kinetic_energy_percent": {"O": 55, "F": 25, "S": 11}}, {"branches": 4, "range_cm-1": [513, 531], "kinetic_energy_percent": {"F": 56, "O": 34}}, {"branches": 6, "range_cm-1": [571, 639], "kinetic_energy_percent": {"O": 42, "F": 27, "S": 25}}, {"branches": 2, "range_cm-1": [764, 767], "kinetic_energy_percent": {"F": 75, "C": 12}}, {"branches": 2, "range_cm-1": [989, 1060], "kinetic_energy_percent": {"O": 66, "C": 17, "F": 11}}, {"branches": 10, "range_cm-1": [1117, 1334], "kinetic_energy_percent": {"C": 41, "O": 27, "S": 19, "F": 13}}], "zero_point_energy_meV_per_atom": 96.3, "vibrational_free_energy_meV_per_atom": {"50 K": 96, "100 K": 93, "200 K": 82, "298 K": 65, "600 K": -18, "1000 K": -178}, "vibrational_entropy_J_per_K_mol_atoms": {"50 K": 2.8, "100 K": 6.9, "200 K": 13.9, "298 K": 19.6, "600 K": 32.6, "1000 K": 43.9}, "isochoric_heat_capacity_J_per_K_mol_atoms": {"50 K": 4.2, "100 K": 7.8, "200 K": 12.6, "298 K": 15.8, "600 K": 21.0, "1000 K": 23.3}, "isochoric_specific_heat_at_298_K_J_per_g_K": 0.744, "mean_on_site_force_constant_N_per_m": {"Cu": 193, "C": 765, "S": 1207, "O": 383, "F": 283}, "rms_displacement_along_one_axis_at_298_K_Å": null, "rms_displacement_along_one_axis_at_0_K_Å": null, "rms_displacement_by_axis_at_298_K_Å": null}, "ground_state": {"method": "r²SCAN+rVV10", "program": "dft", "energy_above_hull_meV_per_atom": 128, "magnetic_order": "antiferromagnetic"}, "notes_on_the_results": {"notes": ["No mode is imaginary at the wavevectors that were calculated. Between them the interpolation dips to 35i cm⁻¹ in a few modes, which is probably its own error. Calculated directly at q = (1/5, 1/5, −1/5), where it gave 33i, the lowest mode is 30 cm⁻¹. The interpolation dips at q = (1/8, 1/4, 1/4) too, where there is no direct result.", "The mode of 15 cm⁻¹ at q = (0, 0, 1/2) is within the calculation's noise of zero, and so might be imaginary.", "The zone's boundary is listed only where a wave doubles the cell. The softest mode there has 30% of its kinetic energy on O, 25% on F, 20% on S and 19% on Cu, and moves the atoms mostly along a.", "The displacements are unsettled and may be far off, and the sums at 50 to 200 K are less sure than the rest, since they rest on the longest waves, which the interpolation makes too soft.", "The forces are those of its calculated antiferromagnetic order at 0 K.", "The remaining notes are on the crystal's structure and ground state.", "Its volume ends 6% smaller than in the measured structure from which it began. The calculation leaves out thermal and zero-point expansion."]}, "run_times": {"this_property": ["r²SCAN+rVV10 single point, 271 runs (spin-polarised): from 26 s (34 atoms, 60 k-points) to 3.2 min (68 atoms, 48 k-points) on 16 vCPUs (AMD EPYC), summing to 6.6 h.", "PBEsol+U single point, 2 runs (34 atoms, 30 k-points, spin-polarised): 14 s each on 16 vCPUs (AMD EPYC).", "PBEsol+U search for the lowest filling of the orbitals (34 atoms, 6 k-points, spin-polarised, light settings): 14 s on 4 vCPUs (AMD EPYC).", "PBEsol+U relaxation, 3 runs (34 atoms, spin-polarised): from 15 s (20 k-points, 2 steps) to 58 s (30 k-points, 14 steps) on 16 vCPUs (AMD EPYC), summing to 1.7 min.", "PBEsol+U single point with band energies, 2 runs (34 atoms, 96 k-points, spin-polarised): 58 s (bands at 111 k-points) and 60 s (bands at 90 k-points) on 16 vCPUs (AMD EPYC).", "PBEsol+U DFPT permittivity and Born charges with their ground state (34 atoms, 36 k-points, 144-point k-mesh for the field's response in a reduced basis, spin-polarised): 8.2 min on 32 vCPUs (AMD EPYC).", "phonopy, phonon spectrum and thermal properties from given force constants (17 atoms): 33 s on 4 vCPUs (Intel Xeon).", "phonopy, phonon density of states from given force constants (17 atoms): 13 s on 4 vCPUs (Intel Xeon).", "phonopy, phonon dispersion from given force constants (17 atoms): 2 s on 4 vCPUs (Intel Xeon).", "Together these used 111 vCPU-hours."]}}